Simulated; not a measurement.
{"material": "amorphous Mg₀.₉Ba₀.₁O₁ on monolayer MoS₂", "family": "amorphous insulators on monolayer channels", "design": {"channel": "MoS2", "host": "Mg", "guest": "Ba", "share": 0.1, "nitrogen": 0}, "what": "one cell of amorphous Mg₀.₉Ba₀.₁O₁", "formula": "Ba6Mg57O63", "method": "Quenched from the melt with the learned potential PET-MAD, which also gave the vibrations, and relaxed with its cell in r²SCAN (our DFT code). The gap with vibrations is from one snapshot, so its difference from the gap at rest is noisy. A gap is at Γ. It passes over one filled level for every 20 anions, and up to as many empty ones that are spread over fewer than ten atoms. The optical permittivity is from r²SCAN in VASP.", "check_against_measurements": {"summary": "This method failed its check, against 20 barriers for holes by photoemission on MoS₂ and WS₂ of one or more layers. A change of insulator was 1.31 eV off (root mean square), where 0.5 was allowed and predicting no change gives 1.28. The values were 1.0 eV off, and the worst, one each of TiO₂ and ZnO, 2.5 eV. Three changes of channel on silica were 0.95 eV off, against 0.57. Six conduction edges by internal photoemission were from 0.4 eV too low to 1.4 eV too high. These figures are from before hydrogen was tethered to the anions in the melt. The channel's gap, which the barrier for electrons subtracts, is unchecked, as are the density, the permittivity and the bonds.", "properties": {}}, "caveats": ["By our own rule, a cell is partly crystallised if its cations' strongest Bragg peak is over half a perfect crystal's. Glassy ones have 0.15 to 0.4 of it, and some lie between.", "The hybrid's gaps of these glasses can miss those of real films by about 2 eV either way. Silica's is 9.9 eV against a measured 8.9 (Afanas'ev and Stesmans, 2000)."], "quench_ps": 14.4, "partly_crystallised": false, "density_g_cm3": 3.353, "optical_permittivity_zz": 3.033, "gap_ev": {"r2scan": 3.461, "hse06": 4.398, "dielectric_dependent_pbe0": 5.867, "dielectric_dependent_pbe0_with_vibrations": 5.509}, "cations": {"Ba": {"anions_around": 6.167, "median_bond_angstrom": 2.73}, "Mg": {"anions_around": 4.456, "median_bond_angstrom": 2.016}}, "largest_force_left_ev_angstrom": 0.008, "structure_from_learned_potential": {"lattice_angstrom": [[11.706, 0.0, 0.0], [0.0, 11.706, 0.0], [0.0, 0.0, 11.706]], "sites_fractional": [["Mg", 0.5523, 0.8227, 0.4523], ["O", 0.8997, 0.3749, 0.5159], ["Mg", 0.7475, 0.1743, 0.7245], ["Mg", 0.9578, 0.0521, 0.7871], ["O", 0.6886, 0.7552, 0.1634], ["Mg", 0.1969, 0.0903, 0.691], ["Mg", 0.0427, 0.2971, 0.2809], ["Mg", 0.5662, 0.3736, 0.2648], ["O", 0.783, 0.276, 0.1086], ["Mg", 0.8728, 0.2062, 0.9875], ["Mg", 0.4211, 0.9342, 0.2212], ["O", 0.178, 0.1995, 0.8133], ["O", 0.9249, 0.195, 0.7056], ["Mg", 0.8115, 0.4427, 0.6335], ["O", 0.7343, 0.2292, 0.8877], ["Ba", 0.8065, 0.7475, 0.7319], ["Mg", 0.7834, 0.4386, 0.1204], ["O", 0.1318, 0.4231, 0.703], ["Mg", 0.1772, 0.9626, 0.2799], ["Ba", 0.4284, 0.6301, 0.7629], ["Mg", 0.3, 0.4207, 0.2184], ["Mg", 0.1411, 0.1729, 0.9736], ["O", 0.4177, 0.4682, 0.106], ["Mg", 0.0818, 0.6955, 0.9859], ["Mg", 0.0513, 0.4189, 0.5579], ["O", 0.7864, 0.9991, 0.328], ["O", 0.8658, 0.4972, 0.2517], ["Mg", 0.1196, 0.8252, 0.7903], ["Mg", 0.4343, 0.1479, 0.6431], ["O", 0.1821, 0.9357, 0.4465], ["Ba", 0.2477, 0.7321, 0.4699], ["O", 0.4405, 0.8858, 0.0578], ["Mg", 0.8262, 0.9937, 0.5859], ["O", 0.4025, 0.3211, 0.3022], ["O", 0.2448, 0.2762, 0.0739], ["O", 0.7756, 0.5363, 0.9755], ["O", 0.7835, 0.5946, 0.5713], ["Mg", 0.1397, 0.171, 0.449], ["Mg", 0.0459, 0.9565, 0.053], ["Mg", 0.0143, 0.3136, 0.7907], ["Mg", 0.5523, 0.806, 0.9495], ["O", 0.0163, 0.6797, 0.8104], ["Mg", 0.4652, 0.1709, 0.3244], ["Mg", 0.6162, 0.957, 0.7085], ["Mg", 0.6325, 0.5534, 0.496], ["O", 0.2004, 0.0388, 0.071], ["O", 0.4163, 0.3025, 0.7131], ["O", 0.8876, 0.4382, 0.7802], ["O", 0.6562, 0.3984, 0.4138], ["O", 0.509, 0.8433, 0.7827], ["O", 0.5133, 0.1507, 0.4852], ["O", 0.5734, 0.1135, 0.7417], ["Mg", 0.5656, 0.2477, 0.8441], ["Mg", 0.5815, 0.5135, 0.011], ["O", 0.1176, 0.4283, 0.2054], ["O", 0.6837, 0.336, 0.6686], ["O", 0.0687, 0.5857, 0.5294], ["O", 0.558, 0.9297, 0.3174], ["Mg", 0.5419, 0.4112, 0.7033], ["O", 0.9423, 0.7201, 0.0848], ["Mg", 0.7791, 0.9768, 0.9419], ["O", 0.2693, 0.1551, 0.547], ["Mg", 0.3839, 0.34, 0.0047], ["Mg", 0.7377, 0.6326, 0.2748], ["Mg", 0.9195, 0.6622, 0.4865], ["O", 0.1342, 0.8528, 0.9517], ["Mg", 0.2486, 0.156, 0.1868], ["Mg", 0.6441, 0.0426, 0.4322], ["O", 0.7161, 0.0415, 0.0862], ["Ba", 0.3898, 0.047, 0.9172], ["O", 0.0452, 0.533, 0.0075], ["O", 0.9392, 0.047, 0.9549], ["O", 0.6081, 0.6777, 0.3907], ["O", 0.2406, 0.6791, 0.0569], ["O", 0.0745, 0.6584, 0.284], ["O", 0.3428, 0.0212, 0.7127], ["O", 0.8552, 0.7259, 0.3478], ["Mg", 0.1167, 0.5967, 0.7002], ["O", 0.5021, 0.5266, 0.5964], ["Mg", 0.7915, 0.8519, 0.4213], ["Mg", 0.9668, 0.7792, 0.2389], ["Mg", 0.7832, 0.7099, 0.0361], ["Mg", 0.9322, 0.5447, 0.8951], ["O", 0.5767, 0.4246, 0.8662], ["O", 0.6378, 0.5008, 0.1753], ["O", 0.4942, 0.2186, 0.9892], ["Ba", 0.3462, 0.3813, 0.4974], ["Mg", 0.6864, 0.9205, 0.2005], ["O", 0.3418, 0.0618, 0.2943], ["Mg", 0.2692, 0.8474, 0.0572], ["O", 0.8909, 0.2302, 0.3258], ["O", 0.1263, 0.3486, 0.4287], ["Mg", 0.2212, 0.6767, 0.2179], ["O", 0.2832, 0.8321, 0.2344], ["O", 0.1146, 0.144, 0.2865], ["O", 0.079, 0.966, 0.7088], ["Mg", 0.1282, 0.3969, 0.032], ["Mg", 0.9572, 0.0614, 0.324], ["O", 0.6753, 0.9069, 0.542], ["Mg", 0.2618, 0.3423, 0.7779], ["O", 0.2881, 0.5588, 0.3239], ["O", 0.911, 0.8444, 0.5466], ["Mg", 0.0519, 0.9367, 0.5455], ["O", 0.4112, 0.8657, 0.5245], ["Mg", 0.6418, 0.265, 0.5186], ["Mg", 0.8216, 0.3844, 0.3678], ["Mg", 0.3329, 0.0107, 0.4693], ["Mg", 0.7678, 0.158, 0.2334], ["Mg", 0.1241, 0.5142, 0.3584], ["Mg", 0.371, 0.8673, 0.6846], ["Mg", 0.6367, 0.1902, 0.0683], ["Mg", 0.3428, 0.5699, 0.9991], ["O", 0.7488, 0.1375, 0.542], ["O", 0.0196, 0.9346, 0.2219], ["Mg", 0.9969, 0.5602, 0.1654], ["Ba", 0.4877, 0.6715, 0.2068], ["O", 0.6068, 0.2037, 0.2452], ["O", 0.4937, 0.6494, 0.9685], ["O", 0.2927, 0.446, 0.9029], ["Mg", 0.899, 0.2108, 0.5301], ["O", 0.2404, 0.7382, 0.7023], ["O", 0.9925, 0.081, 0.492], ["O", 0.792, 0.9911, 0.7533], ["O", 0.0171, 0.287, 0.9621], ["O", 0.7214, 0.8197, 0.9255], ["Mg", 0.7447, 0.3987, 0.8606]]}, "structure_after_r2scan": {"lattice_angstrom": [[11.639, -0.277, 0.125], [-0.277, 11.614, 0.192], [0.125, 0.192, 11.797]], "sites_fractional": [["Mg", 0.5417, 0.8259, 0.45], ["O", 0.8932, 0.3821, 0.5191], ["Mg", 0.7482, 0.1647, 0.7139], ["Mg", 0.9583, 0.0543, 0.7764], ["O", 0.7153, 0.7681, 0.1773], ["Mg", 0.193, 0.0885, 0.6875], ["Mg", 0.0498, 0.2951, 0.2828], ["Mg", 0.5728, 0.3896, 0.2691], ["O", 0.7656, 0.3196, 0.0548], ["Mg", 0.8679, 0.1961, 0.0046], ["Mg", 0.4219, 0.945, 0.2135], ["O", 0.1629, 0.1881, 0.8131], ["O", 0.9287, 0.2018, 0.6954], ["Mg", 0.8085, 0.4357, 0.6493], ["O", 0.736, 0.1845, 0.8844], ["Ba", 0.8066, 0.7529, 0.7459], ["Mg", 0.7868, 0.4678, 0.1116], ["O", 0.1349, 0.4211, 0.707], ["Mg", 0.1709, 0.9616, 0.2676], ["Ba", 0.4193, 0.6219, 0.7634], ["Mg", 0.3109, 0.4299, 0.2297], ["Mg", 0.1151, 0.154, 0.9734], ["O", 0.4219, 0.4639, 0.106], ["Mg", 0.0899, 0.6939, 0.9802], ["Mg", 0.049, 0.4119, 0.5657], ["O", 0.7828, 0.0011, 0.338], ["O", 0.8707, 0.4989, 0.2447], ["Mg", 0.1253, 0.8256, 0.7821], ["Mg", 0.4331, 0.1397, 0.6446], ["O", 0.1746, 0.9488, 0.4385], ["Ba", 0.2369, 0.7419, 0.4638], ["O", 0.4417, 0.8929, 0.0523], ["Mg", 0.8246, 0.9915, 0.565], ["O", 0.4114, 0.3356, 0.316], ["O", 0.2434, 0.2601, 0.0498], ["O", 0.7758, 0.5745, 0.9738], ["O", 0.7804, 0.5928, 0.595], ["Mg", 0.1389, 0.1565, 0.4453], ["Mg", 0.0325, 0.9254, 0.0503], ["Mg", 0.0096, 0.3097, 0.7978], ["Mg", 0.5437, 0.8163, 0.9367], ["O", 0.0184, 0.6777, 0.8085], ["Mg", 0.4671, 0.1834, 0.3231], ["Mg", 0.618, 0.9494, 0.7013], ["Mg", 0.6377, 0.5571, 0.5073], ["O", 0.1913, 0.0202, 0.0845], ["O", 0.4128, 0.2883, 0.7286], ["O", 0.8824, 0.4262, 0.7962], ["O", 0.661, 0.4088, 0.4159], ["O", 0.5073, 0.8317, 0.7701], ["O", 0.5095, 0.1478, 0.4821], ["O", 0.5697, 0.1001, 0.7347], ["Mg", 0.5677, 0.2239, 0.842], ["Mg", 0.5942, 0.5244, 0.0042], ["O", 0.1344, 0.4242, 0.2039], ["O", 0.6765, 0.3226, 0.6737], ["O", 0.0701, 0.5819, 0.5323], ["O", 0.5565, 0.9299, 0.3087], ["Mg", 0.5436, 0.4038, 0.7177], ["O", 0.9583, 0.7576, 0.0697], ["Mg", 0.7693, 0.0077, 0.93], ["O", 0.2682, 0.1558, 0.5441], ["Mg", 0.3931, 0.3379, 0.0006], ["Mg", 0.7433, 0.629, 0.2778], ["Mg", 0.9184, 0.6571, 0.5043], ["O", 0.1542, 0.8523, 0.9383], ["Mg", 0.2453, 0.1537, 0.1759], ["Mg", 0.6389, 0.0405, 0.4361], ["O", 0.7466, 0.0725, 0.1011], ["Ba", 0.3588, 0.0531, 0.9165], ["O", 0.04, 0.5298, 0.0091], ["O", 0.949, 0.0448, 0.9484], ["O", 0.6222, 0.6907, 0.402], ["O", 0.2442, 0.6751, 0.0601], ["O", 0.0777, 0.6506, 0.2784], ["O", 0.3315, 0.0131, 0.7143], ["O", 0.862, 0.7078, 0.3607], ["Mg", 0.1171, 0.5955, 0.7001], ["O", 0.5041, 0.5177, 0.6062], ["Mg", 0.7706, 0.819, 0.4285], ["Mg", 0.9638, 0.7674, 0.2403], ["Mg", 0.7919, 0.7389, 0.0352], ["Mg", 0.9273, 0.5472, 0.8955], ["O", 0.5856, 0.4104, 0.8783], ["O", 0.6423, 0.5208, 0.1769], ["O", 0.4933, 0.2059, 0.992], ["Ba", 0.3435, 0.3804, 0.5088], ["Mg", 0.7015, 0.9308, 0.2051], ["O", 0.3459, 0.072, 0.2845], ["Mg", 0.2701, 0.8474, 0.0592], ["O", 0.8903, 0.2402, 0.3171], ["O", 0.1198, 0.344, 0.4333], ["Mg", 0.2285, 0.6756, 0.2197], ["O", 0.2847, 0.8341, 0.2358], ["O", 0.1134, 0.1443, 0.2827], ["O", 0.0721, 0.9612, 0.7006], ["Mg", 0.1358, 0.3932, 0.0242], ["Mg", 0.9539, 0.0527, 0.3217], ["O", 0.6662, 0.9034, 0.5399], ["Mg", 0.2575, 0.3348, 0.7882], ["O", 0.2933, 0.5646, 0.331], ["O", 0.9016, 0.8349, 0.5469], ["Mg", 0.0435, 0.9331, 0.5417], ["O", 0.4033, 0.8743, 0.5173], ["Mg", 0.6404, 0.2673, 0.5198], ["Mg", 0.8262, 0.3911, 0.3687], ["Mg", 0.3327, 0.019, 0.4599], ["Mg", 0.7637, 0.1581, 0.2485], ["Mg", 0.127, 0.513, 0.3666], ["Mg", 0.3704, 0.8648, 0.679], ["Mg", 0.6352, 0.2018, 0.0729], ["Mg", 0.3487, 0.5697, 0.0049], ["O", 0.7459, 0.1408, 0.5345], ["O", 0.0095, 0.9282, 0.2286], ["Mg", 0.0161, 0.5421, 0.1689], ["Ba", 0.5021, 0.6878, 0.2026], ["O", 0.613, 0.2222, 0.2429], ["O", 0.4983, 0.6532, 0.9663], ["O", 0.2943, 0.4495, 0.9041], ["Mg", 0.9008, 0.2147, 0.5247], ["O", 0.2402, 0.7336, 0.6948], ["O", 0.981, 0.0769, 0.4885], ["O", 0.7941, 0.9902, 0.7366], ["O", 0.0128, 0.2831, 0.9694], ["O", 0.7121, 0.8475, 0.9338], ["Mg", 0.7495, 0.3655, 0.8898]]}, "run_times": ["r²SCAN and HSE06 on the channel in our DFT code, 2 runs (3 to 12 atoms): 8 to 30 s each on 16 vCPUs (AMD EPYC, Intel Xeon).", "melt, quench and vibrations of the glass with PET-MAD, 6 runs (126 atoms): 1,960 to 3,613 s each on 4 vCPUs (AMD EPYC).", "r²SCAN relaxation of the glass in our DFT code, 6 runs (126 atoms): 153 to 312 s each on 16 vCPUs (AMD EPYC, Intel Xeon).", "levels of the glass in our DFT code, once with HSE06 and twice with dielectric-dependent PBE0, 6 runs (126 atoms): 444 to 692 s each on 16 vCPUs (AMD EPYC).", "melt and quench of the film with PET-MAD, 16 runs (152 atoms): 1,281 to 3,345 s each on 4 vCPUs (AMD EPYC, Intel Xeon).", "relaxation of the sheet on the film with PET-MAD and D3, 16 runs (188 atoms): 494 to 800 s each on 4 vCPUs (AMD EPYC).", "r²SCAN+rVV10 relaxation of the stack in our DFT code, 16 runs (188 atoms): 93 to 398 s each on 16 vCPUs (AMD EPYC, Intel Xeon)."]}